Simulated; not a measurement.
{"formula": "Ag3Au3In2", "space_group": "Pmmm", "property": "relaxed structure and formation energy", "method": {"name": "r²SCAN", "program": "dft", "known_error": "On alloys and other crystals with few anions or none in our tests, it missed measured formation enthalpies by 0.05 eV per atom and volumes by 1.5% on average. Its competing phases and elements may have used any of our builds. Put on one zero, their energies agreed within 0.13 meV per atom in nine of ten, but about one magnetic run in fifty ended in another state."}, "notes": ["A learned potential took the relaxation's first steps, and DFT finished it. No distortion of lower symmetry was looked for, except any that an order of spins or orbitals brings, so the crystal may be unstable against one.", "The values with spin–orbit coupling rest on a further run, with no atom moved. All the others leave it out.", "The hull is built from a list of measured and predicted phases of these elements, in the same method. Most of those were relaxed by a learned potential and then loosely by DFT, which in a few left the potential's cell as it was.", "In our tests the cohesive energies of 22 transition metals missed by 0.4 eV per atom on average, and a compound carries its elements' errors in proportion.", "The states at the Fermi level are averaged over about 0.1 eV.", "A label such as Ag1 counts that element's sites, in the structure's order.", "The formation energy is relative to fcc Ag, fcc Au and tetragonal In.", "Our list of phases has no other structure of this formula, so none was compared."], "structure": {"cell": {"a": 4.21, "b": 4.323, "c": 8.078}, "sites": [["Ag", "1a", 0, 0, 0], ["Ag", "2s", 0.5, 0, 0.248], ["Au", "1c", 0, 0, 0.5], ["Au", "1f", 0.5, 0.5, 0], ["Au", "1h", 0.5, 0.5, 0.5], ["In", "2r", 0, 0.5, 0.2521]], "relaxed_in": "r²SCAN", "before_relaxation": {"source": "a calculated one from the Alexandria database", "space_group": "Pmmm", "cell": {"a": 4.288, "b": 4.299, "c": 8.211}, "sites": [["Ag", "1a", 0, 0, 0], ["Ag", "2s", 0.5, 0, 0.2486], ["Au", "1c", 0, 0, 0.5], ["Au", "1f", 0.5, 0.5, 0], ["Au", "1h", 0.5, 0.5, 0.5], ["In", "2r", 0, 0.5, 0.2517]]}}, "values": {"formation_energy_eV_per_atom": -0.129, "energy_above_hull_meV_per_atom": 41, "cohesive_energy_eV_per_atom": 3.09, "band_gap_eV": 0.0, "states_at_fermi_level_per_eV_per_atom": 0.28, "unenhanced_sommerfeld_coefficient_mJ_per_K2_per_mol_of_atoms": 0.65, "density_g_per_cm3": 12.92, "volume_Å3_per_atom": 18.37, "magnetic_order": "none", "formation_energy_with_spin_orbit_eV_per_atom": -0.129, "band_gap_with_spin_orbit_eV": 0.0, "states_at_fermi_level_with_spin_orbit_per_eV_per_atom": 0.28, "dimensions_of_bonding": 3, "is_polar": false, "nearest_neighbours_Å": {"Au–In": 2.9, "Ag–Ag": 2.91, "Ag–Au": 2.93}, "neighbours": {"Ag1": "4 Ag at 2.91 Å, 4 In at 2.97 Å and 4 Au at 3.02 Å [cuboctahedron]", "Ag2": "2 Ag at 2.91 Å, 6 Au (2 at 2.93, 2 at 2.95 and 2 at 2.97 Å) and 4 In at 3.02 Å [cuboctahedron]", "Au1": "4 Ag at 2.93 Å, 4 In at 2.95 Å and 4 Au at 3.02 Å [cuboctahedron]", "Au2": "4 In at 2.93 Å and 8 Ag (4 at 2.95 and 4 at 3.02 Å) [cuboctahedron]", "Au3": "4 In at 2.90 Å, 4 Ag at 2.97 Å and 4 Au at 3.02 Å [cuboctahedron]", "In": "6 Au (2 at 2.90, 2 at 2.93 and 2 at 2.95 Å) and 6 Ag (2 at 2.97 and 4 at 3.02 Å) [cuboctahedron]"}, "lowest_mixture_of_other_formulas": [{"formula": "Ag3Au", "space_group": "Pm-3m", "share_of_atoms": 0.5, "formation_energy_eV_per_atom": -0.059, "structure_is_from": "the Materials Project"}, {"formula": "AuIn", "space_group": "Cmcm", "share_of_atoms": 0.5, "formation_energy_eV_per_atom": -0.28, "structure_is_from": "our own calculations"}], "energy_above_that_mixture_meV_per_atom": 41}, "notes_on_the_results": {"notes": ["The relaxed crystal is itself among the listed phases, one from Alexandria.", "No lower state came from starting with parallel spins."]}, "run_times": {"relaxation_and_ground_state": ["The learned potential PET-MAD, first guess at the structure, which DFT may not use (8 atoms): 12 s on 4 vCPUs (AMD EPYC).", "r²SCAN single point, 5 runs (8 atoms): from 9 s (216 k-points, light settings) to 21 s (630 k-points) on 4 vCPUs (AMD EPYC), summing to 70 s.", "r²SCAN relaxation, 2 runs (8 atoms, 5 steps): 11 s (280 k-points) and 13 s (630 k-points) on 16 vCPUs (AMD EPYC).", "r²SCAN single point with band energies (8 atoms, 294 k-points, bands at 282 k-points): 10 s on 16 vCPUs (AMD EPYC).", "r²SCAN single point with density of states (8 atoms, 128 k-points, 1,024-point k-mesh for the density of states): 24 s on 4 vCPUs (AMD EPYC).", "r²SCAN+SOC single point with density of states (8 atoms, 128 k-points, 1,024-point k-mesh for the density of states): 30 s on 16 vCPUs (AMD EPYC).", "Together these used 24 vCPU-minutes."]}}